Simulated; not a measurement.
{"material": "amorphous In₃₂Zn₃₀Ga₂₂Ge₁₆ oxide", "family": "amorphous oxide semiconductors", "design": {"base": "In", "second": "Zn", "second_percent": 30, "third": "Ge", "third_percent": 16, "fourth": "Ga", "fourth_percent": 22}, "nominal_atomic_percent": {"Ga": 9.05, "Ge": 6.58, "In": 13.17, "O": 58.85, "Zn": 12.35}, "method": "One cell of this glass, which learned potentials quenched from the melt and DFT then relaxed. One cell's values scatter about the glass's. Springs kept the hot anions from pairing. So fast a quench leaves more disorder than a real glass has, and the composition may really crystallise or unmix. VASP then calculated the cells in r²SCAN+rVV10 at one k-point, without spin. A cell counts as relaxed if no force is over 0.15 eV/Å. A learned potential proposes how the ions follow a strain or a field, and directions in which it slides are pinned. That can leave one cell's modulus a fifth too high. The moduli are Voigt's averages, an upper bound. Neighbours are counted within 1.32 times the cation's usual distance to its three nearest anions, and their means are over the cations. The mean bond length averages each kind of bond's median. The formation energy is from the elements' crystals and molecules, whose runs had their own cutoff and k-meshes, with no correction. The electrons' responses are plain r²SCAN's. The spectrum is of independent electrons on a finer mesh, with the empty bands raised by HSE06's shift. Tauc's line is fitted where α is 30,000 to 200,000 per cm, and no gap is given where it ends well below the cells' lowest transitions. The index is at 633 nm, from ε∞ in a finite field, with that spectrum's dispersion.", "check_against_measurements": {"summary": "Against measurements on dense films and bulk glasses of oxides and oxynitrides, this method's mean error, and its root-mean-square error in a change, were: density 1% low and 5% (45 cases); Young's modulus 18% low and 21% (29 cases); index 1% high and 3% (34 cases); dielectric constant κ 3% low and 37% (76 cases); Tauc gap 13% low and 23% (31 cases, and 1 with no value). Over amorphous materials of all sorts, they were 1% high and 2% for 50 bond lengths, and 1% high and 13% for 53 coordination numbers. No formation energy or thermal conductivity was compared.", "properties": {"density": {"bar": "met", "least_change_taken_as_resolved": "12%"}, "Young's modulus": {"bar": "missed, with an error in a change of 21% (23% among films), against a bar of 11% and 64% for predicting no change", "least_change_taken_as_resolved": "26%"}, "refractive index": {"bar": "missed, with an error in a change of 4.1% among films, against a bar of 3.5% and 19% for predicting no change", "least_change_taken_as_resolved": "7%"}, "dielectric constant κ": {"bar": "missed, with an error in a change of 37% (45% among films), against a bar of 15% and 90% for predicting no change", "least_change_taken_as_resolved": "57%"}, "mean bond length": {"bar": "missed, with an error in a change of 2.7% among films, against a bar of 2% and 22% for predicting no change", "least_change_taken_as_resolved": "4%"}, "mean coordination number": {"bar": "missed, with an error in a change of 13% (15% among films), against a bar of 10% and 69% for predicting no change", "least_change_taken_as_resolved": "17%"}}}, "atoms_in_the_cell": {"Ga": 9, "Ge": 7, "In": 13, "O": 59, "Zn": 12}, "density_g_per_cm3": 5.958, "youngs_modulus_gpa": 112.36, "mean_coordination": 5.024, "mean_bond_length_angstrom": 2.018, "formation_energy_ev_per_atom": -1.793, "bulk_modulus_gpa": 109.699, "shear_modulus_gpa": 42.263, "failures": [], "structure_from_the_learned_potential": {"cubic_cell_side_angstrom": 10.7, "positions_angstrom": {"Ga": [[9.859, 8.074, 5.632], [0.603, 5.656, 7.753], [7.655, 5.946, 6.997], [3.022, 0.589, 7.028], [4.513, 1.982, 4.592], [6.527, 4.21, 4.929], [1.048, 8.613, 7.771], [1.294, 0.881, 2.503], [1.341, 6.229, 4.879]], "Ge": [[1.686, 2.731, 8.218], [7.482, 8.438, 1.784], [6.729, 0.908, 2.099], [5.144, 9.201, 8.007], [4.279, 10.097, 2.313], [3.556, 4.699, 4.131], [3.098, 2.054, 0.414]], "In": [[0.888, 2.88, 4.965], [10.354, 1.874, 10.417], [3.045, 9.438, 10.193], [9.164, 0.404, 4.44], [8.633, 5.983, 10.251], [6.145, 5.671, 2.001], [2.957, 9.247, 4.782], [0.639, 4.431, 1.815], [6.433, 8.425, 4.953], [10.63, 7.928, 2.629], [10.34, 9.509, 10.616], [3.091, 6.923, 1.876], [6.995, 1.064, 6.689]], "O": [[10.031, 9.237, 4.243], [1.276, 9.828, 9.22], [4.72, 5.103, 8.438], [1.892, 5.035, 3.45], [1.249, 8.36, 0.974], [9.81, 3.522, 0.689], [4.421, 6.051, 3.247], [9.07, 9.113, 1.667], [1.41, 7.053, 8.772], [2.242, 9.53, 6.651], [10.045, 9.33, 7.182], [2.025, 5.495, 0.65], [2.09, 2.474, 1.815], [0.409, 4.523, 6.134], [4.073, 0.45, 5.516], [9.233, 0.332, 9.477], [9.019, 1.549, 6.284], [5.052, 3.696, 3.769], [6.617, 2.201, 8.517], [10.514, 2.585, 8.453], [7.18, 7.515, 3.238], [10.094, 6.217, 1.235], [4.517, 8.147, 9.241], [6.815, 9.888, 8.172], [7.189, 6.676, 8.621], [6.094, 5.791, 5.843], [6.857, 1.57, 0.506], [5.856, 2.644, 5.874], [6.417, 9.893, 1.722], [3.083, 5.676, 5.6], [4.611, 5.97, 0.543], [2.669, 10.491, 3.043], [0.668, 7.175, 6.409], [4.255, 3.209, 10.592], [1.816, 4.448, 8.58], [9.468, 7.9, 9.66], [10.206, 3.635, 3.447], [10.209, 6.61, 4.253], [3.392, 2.357, 7.723], [3.759, 0.434, 0.664], [1.816, 1.931, 9.877], [7.496, 4.604, 3.34], [8.147, 7.62, 6.23], [4.105, 10.555, 8.41], [2.94, 3.012, 4.704], [8.069, 1.55, 2.974], [0.201, 0.449, 1.132], [5.0, 8.261, 6.522], [7.269, 4.543, 0.492], [9.484, 5.353, 8.262], [5.129, 1.038, 2.893], [0.426, 1.085, 4.083], [7.256, 10.367, 5.143], [4.0, 8.711, 1.223], [1.929, 7.701, 3.717], [4.744, 9.061, 3.739], [7.062, 7.236, 0.616], [1.294, 1.486, 6.855], [8.195, 4.422, 5.998]], "Zn": [[3.351, 4.949, 9.942], [5.603, 6.584, 9.728], [9.202, 5.022, 4.357], [10.238, 0.589, 7.558], [4.461, 6.188, 6.854], [6.206, 3.224, 10.331], [9.451, 3.552, 7.178], [7.319, 0.648, 9.561], [5.053, 3.286, 7.805], [8.525, 3.397, 2.13], [0.75, 6.798, 10.54], [8.378, 8.494, 8.188]]}}, "structure_relaxed_by_dft": {"cubic_cell_side_angstrom": 10.669, "positions_angstrom": {"Ga": [[9.815, 8.052, 5.609], [0.602, 5.652, 7.734], [7.623, 5.926, 6.978], [3.022, 0.59, 7.01], [4.498, 1.961, 4.555], [6.507, 4.191, 4.904], [1.036, 8.607, 7.75], [1.303, 0.873, 2.504], [1.319, 6.182, 4.883]], "Ge": [[1.689, 2.722, 8.199], [7.453, 8.42, 1.769], [6.711, 0.919, 2.093], [5.111, 9.169, 7.991], [4.289, 10.047, 2.295], [3.559, 4.693, 4.124], [3.104, 2.043, 0.422]], "In": [[0.889, 2.856, 4.966], [10.309, 1.875, 10.384], [3.009, 9.391, 10.171], [9.141, 0.401, 4.424], [8.609, 5.956, 10.226], [6.132, 5.656, 2.011], [2.961, 9.196, 4.774], [0.647, 4.412, 1.808], [6.408, 8.361, 4.939], [10.599, 7.905, 2.624], [10.301, 9.493, 10.587], [3.081, 6.889, 1.886], [6.963, 1.042, 6.651]], "O": [[10.004, 9.21, 4.215], [1.252, 9.842, 9.189], [4.723, 5.089, 8.417], [1.905, 5.026, 3.42], [1.242, 8.353, 0.962], [9.788, 3.549, 0.656], [4.427, 6.063, 3.272], [9.032, 9.124, 1.664], [1.445, 7.05, 8.751], [2.241, 9.507, 6.636], [9.997, 9.313, 7.157], [2.009, 5.483, 0.633], [2.095, 2.477, 1.827], [0.413, 4.538, 6.091], [4.101, 0.43, 5.516], [9.191, 0.324, 9.447], [8.986, 1.552, 6.263], [5.041, 3.679, 3.712], [6.614, 2.209, 8.472], [10.483, 2.584, 8.43], [7.168, 7.476, 3.216], [10.06, 6.207, 1.254], [4.476, 8.097, 9.208], [6.786, 9.859, 8.145], [7.165, 6.665, 8.602], [6.065, 5.787, 5.807], [6.867, 1.584, 0.502], [5.834, 2.63, 5.845], [6.371, 9.872, 1.704], [3.07, 5.649, 5.605], [4.598, 5.932, 0.571], [2.678, 10.447, 3.042], [0.653, 7.165, 6.406], [4.256, 3.207, 10.571], [1.819, 4.444, 8.548], [9.466, 7.861, 9.633], [10.191, 3.602, 3.433], [10.163, 6.586, 4.243], [3.396, 2.35, 7.712], [3.76, 0.416, 0.659], [1.809, 1.935, 9.863], [7.484, 4.586, 3.324], [8.108, 7.598, 6.212], [4.083, 10.527, 8.419], [2.938, 3.003, 4.709], [8.047, 1.564, 2.982], [0.188, 0.462, 1.138], [4.962, 8.234, 6.498], [7.255, 4.534, 0.492], [9.451, 5.337, 8.239], [5.111, 1.036, 2.886], [0.432, 1.063, 4.089], [7.242, 10.312, 5.116], [3.99, 8.659, 1.212], [1.915, 7.669, 3.714], [4.746, 9.01, 3.725], [7.039, 7.227, 0.59], [1.29, 1.483, 6.826], [8.163, 4.397, 5.982]], "Zn": [[3.342, 4.94, 9.912], [5.585, 6.564, 9.726], [9.182, 4.986, 4.344], [10.2, 0.591, 7.544], [4.441, 6.199, 6.85], [6.194, 3.228, 10.273], [9.396, 3.524, 7.169], [7.278, 0.64, 9.528], [5.046, 3.292, 7.745], [8.504, 3.395, 2.099], [0.733, 6.785, 10.5], [8.35, 8.464, 8.167]]}}, "run_times": ["melt and quench on the learned potential PET-MAD-S 1.6 (with VASP's single points, to correct its pressure), 6 runs (97 to 102 atoms): 2,535 to 3,964 s each on 16 vCPUs (AMD EPYC, Intel Xeon).", "r²SCAN+rVV10 relaxation in VASP, 6 runs (97 to 102 atoms): 662 to 3,869 s each on 16 vCPUs (AMD EPYC, Intel Xeon).", "r²SCAN response to a field in VASP, 4 runs (97 to 102 atoms): 2,030 to 5,111 s each on 16 vCPUs (AMD EPYC, Intel Xeon).", "r²SCAN+rVV10 force constants in VASP, 4 runs (97 to 102 atoms): 1,969 to 3,055 s each on 16 vCPUs (AMD EPYC).", "r²SCAN+rVV10 elastic constants in VASP, 6 runs (97 to 102 atoms): 3,086 to 4,285 s each on 16 vCPUs (AMD EPYC, Intel Xeon).", "HSE06 levels in VASP, 4 runs (97 to 102 atoms): 241 to 507 s each on 16 vCPUs (AMD EPYC, Intel Xeon).", "r²SCAN optical spectrum in VASP, 4 runs (97 to 102 atoms): 1,964 to 2,450 s each on 16 vCPUs (AMD EPYC)."]}